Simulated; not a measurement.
{"formula": "BiScV2O8", "space_group": "P-3m1", "property": "large polarons", "method": {"name": "r²SCAN, by Fröhlich's model and Feynman's solution of it, from the band masses, the Born charges and the vibrations at Γ", "program": "dft", "known_error": "In our tests on six simple semiconductors and halides, the electrons' coupling lay within 20% of the value that follows from measurements in five (listed by Devreese, arXiv:cond-mat/0004497) and was half of it in CuCl (whose measured phonon we took from memory), and holes, edges of d or f bands and compounds of Pb, Bi or Po weren't tested."}, "notes": ["Spin–orbit coupling is left out. Where an edge is made of the levels of Bi, other than s levels, it can change that carrier's mass severalfold, and the other values change with the mass.", "Masses are in electron masses, at the polar phonons' energy from each band edge, and α is the Fröhlich coupling. The model leaves out short-range forces, which can trap a carrier whatever its α.", "The remaining notes are on the crystal's structure and ground state.", "With spin–orbit coupling a gap in r²SCAN is usually too narrow, so it needn't be nearer the real one than the gap without."], "caution": "Some of these results are doubtful; see the notes after them.", "structure": {"cell": {"a": 5.624, "c": 6.443}, "sites": [["Bi", "1a", 0, 0, 0], ["Sc", "1b", 0, 0, 0.5], ["V", "2d", "1/3", "2/3", 0.2072], ["O", "2d", "1/3", "2/3", 0.9558], ["O", "6i", 0.1615, 0.8385, 0.2845]], "relaxed_in": "r²SCAN", "starting_structure": "a calculated one from the Alexandria database"}, "values": {"electron_frohlich_coupling": null, "electron_polaron_binding_meV": null, "electron_polaron_mass_m_e": null, "hole_frohlich_coupling": null, "hole_polaron_binding_meV": null, "hole_polaron_mass_m_e": null, "mean_longitudinal_polar_phonon_meV": null}, "ground_state": {"method": "r²SCAN", "program": "dft", "energy_above_hull_meV_per_atom": 84, "magnetic_order": "none"}, "notes_on_the_results": {"notes": ["A vibration at Γ is imaginary, at 64i cm⁻¹, so the crystal would distort. That vibration's kinetic energy is 65% O and 26% Bi.", "ε∞ is 4.35. What follows is for the undistorted crystal, and leaves out any vibration that stays imaginary with the long wave's own field. By the others, 1/ε∞ − 1/ε₀, as a mean over directions, is 0.207. The longitudinal polar modes that screen most lie between 15 and 113 meV. One mean stands for them only roughly. Of all this, only ε∞ counts as a value.", "Electrons, at A: the conductivity mass is 1.4, and α uses ⟨√m⟩² = 1.9, over 2 bands. Summed over the polar modes, α is 5.55, and with a mean phonon of 45 meV the length √(ħ/2mω) is 6.7 Å. The polaron is bound by 278 meV, and its mass is 22. With the band's anisotropy, the coupling is taken to add to the polaron's mass as α = 7.06 would in a round band. The bands' mixing, which is left out, would make the polaron heavier. By direction and band, the masses run from about 0.95 to 16 or more, so one mass stands for them only roughly. The polaron's binding and mass are unsure, since so strongly coupled a carrier may well trap itself and hop, which a large polaron's model doesn't describe. None of these numbers for the electrons counts as a value, since the crystal would distort.", "Holes, at H: the conductivity mass is 1.5, and α uses ⟨√m⟩² = 1.8. Summed over the polar modes, α is 5.06, and with a mean phonon of 48 meV the length √(ħ/2mω) is 6.6 Å. The polaron is bound by 262 meV, and its mass is 17. With the band's anisotropy, the coupling is taken to add to the polaron's mass as α = 6.69 would in a round band. By direction and band, the masses run from about 0.73 to 3.6 or more, so one mass stands for them only roughly. The polaron's mass is unsure, since at so strong a coupling it rises steeply with any error in α, and the carrier may trap itself. None of these numbers for the holes counts as a value, since the crystal would distort.", "The remaining notes are on the crystal's structure and ground state.", "Without spin–orbit coupling, a wide gap in r²SCAN of an oxide of Bi is typically within about 10% of the measured edge of absorption."]}, "run_times": {"this_property": ["r²SCAN DFPT Γ-point phonons, permittivity and Born charges with their ground state (12 atoms, 4×4×4 k-mesh, further k-points of its own for the field's response): 25 s on 16 vCPUs (Intel Xeon).", "r²SCAN single point with band energies, 2 runs (12 atoms, 4×4×4 k-mesh): 25 s (bands at 70 k-points) and 35 s (bands at 56 k-points) on 4 vCPUs (Intel Xeon).", "Together these used 11 vCPU-minutes."]}}